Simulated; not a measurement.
{"formula": "K2MoO2(P2O7)", "space_group": "C2/c", "property": "refractive index and optical absorption", "method": {"name": "r²SCAN by independent particles, moved to HSE06's gap, without excitons, local fields, phonons or spin–orbit coupling", "program": "dft", "known_error": "In our tests on 54 crystals with direct gaps over 1.2 eV, it missed the refractive index measured below the gap by 3% on average, while Abbe numbers were about a quarter too high, and absorption near the edge was often only half the measured."}, "notes": ["The onsets share the error of HSE06's gap. In our tests on 35 oxides of early transition metals to which it gave over 4 eV, HSE06's gap was always wider than the measured one, mostly an edge of absorption, by 1.0 eV on average.", "Coordinates of k are in the reciprocal axes of the conventional cell.", "The remaining notes are on the crystal's structure and ground state.", "In a wide-gap oxide of Ti, V, Nb, Ta, Mo or W, the gap in r²SCAN is typically 0 to 15% below the measured edge of absorption, by our tests."], "structure": {"cell": {"a": 13.75, "b": 8.017, "c": 15.513, "beta": 98.81}, "sites": [["K", "8f", 0.1431, 0.0838, 0.4755], ["K", "8f", 0.1458, 0.1634, 0.7381], ["Mo", "8f", 0.1155, 0.3546, 0.136], ["P", "8f", 0.0375, 0.3018, 0.9237], ["P", "8f", 0.1289, 0.4182, 0.3448], ["O", "8f", 0.0267, 0.1493, 0.8681], ["O", "8f", 0.0369, 0.3201, 0.3552], ["O", "8f", 0.0533, 0.4113, 0.5824], ["O", "8f", 0.0723, 0.2496, 0.0198], ["O", "8f", 0.1227, 0.4823, 0.2493], ["O", "8f", 0.1276, 0.4109, 0.8994], ["O", "8f", 0.148, 0.1719, 0.1884], ["O", "8f", 0.2229, 0.3327, 0.379], ["O", "8f", 0.2251, 0.4271, 0.1121]], "relaxed_in": "r²SCAN", "starting_structure": "a measured one from the Crystallography Open Database"}, "values": {"refractive_index_at_long_wavelengths": 1.71, "electronic_permittivity": 2.92, "refractive_index_at_589_nm": 1.74, "refractive_index_at_589_nm_by_polarisation": {"at 27° from c": 1.73, "along b": 1.74, "at 18° from a": 1.75}, "birefringence_at_long_wavelengths": 0.023, "birefringence_at_589_nm": 0.02, "abbe_number": 30, "onset_of_direct_absorption_at_1_per_μm_eV": 4.53, "onset_above_band_gap_eV": 0.0, "onset_of_direct_absorption_at_10_per_μm_eV": 4.64, "direct_absorption_at_589_nm_per_μm": 0, "efficiency_of_an_ideal_solar_cell_0.5_μm_thick_by_direct_absorption_percent": 0.0}, "ground_state": {"method": "r²SCAN", "program": "dft", "energy_above_hull_meV_per_atom": 0, "magnetic_order": "none"}, "notes_on_the_results": {"notes": ["Every transition is moved up by 1.20 eV, which makes the least direct gap 4.53 eV, as in HSE06. That is also its band gap.", "The transition across r²SCAN's least direct gap, at a point near k = (0.39, 0.11, −0.56), is weak: its Kane energy 2|p|²/m is 0.01 eV, as a mean over polarisations. Several states lie at each end, and the Kane energy is summed over those at one end. The first transition at that point whose mean Kane energy is 1 eV or more lies 1.73 eV higher.", "Some polarisation reaches 1 per μm at 4.53 eV, and at 4.67 eV all of them do, a spread of 0.14 eV. The first polarisation lies at 44° from a and the last at 8° from a, 52° apart.", "Up to 12 eV, the mean ε₂, smoothed by 0.1 eV, has 5 peaks, of which the lowest in energy and the most prominent are 2.0 at 4.9 eV, 3.2 at 6.3 eV, 1.2 at 8.3 eV and 2.2 at 9.4 eV."]}, "run_times": {"this_property": ["HSE06 single point with band energies (56 atoms, 9 k-points, bands at 7 k-points): 62 s on 32 vCPUs (AMD EPYC).", "r²SCAN single point with independent-particle optics (56 atoms, 24 k-points, 12-point k-mesh for the optics, 387 bands, k·p interpolation between the k-points): 87 s on 16 vCPUs (AMD EPYC).", "r²SCAN single point with independent-particle optics (56 atoms, 24 k-points, 1 k-point for the optics, 110 empty bands): 38 s on 16 vCPUs (AMD EPYC).", "Together these used 66 vCPU-minutes."]}}